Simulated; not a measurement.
{"formula": "AgMgAsO4", "space_group": "I-4", "property": "self-trapping of a carrier as a small polaron", "of": {"carrier": "electron"}, "method": {"name": "r²SCAN supercell at one k-point, searched from several distortions in PBEsol, with the carrier's self-interaction avoided by taking its energy from an orbital of the distorted, neutral cell and its forces from a run with a twentieth of it, and corrected for the cell's size", "program": "VASP 6.6.1, with our DFT code for the permittivities, and pydefect 0.10.1 for the correction", "known_error": "In 34 cases in oxides and halides, of which only three were free holes, it agreed with measurement on whether a carrier traps itself."}, "notes": ["A starting distortion around a single atom was calculated for Ag and As, and for no other element.", "The remaining notes are on the crystal's structure and ground state.", "r²SCAN puts Cu's and Ag's filled d levels too high, so such a compound's gap is typically 0.8 to 1.5 eV too narrow, and can close."], "values": {"trapping_energy_eV": 0.0}, "structure": {"cell": {"a": 5.25, "c": 7.857}, "sites": [["Ag", "2a", 0, 0, 0], ["Mg", "2b", 0, 0, 0.5], ["As", "2c", 0, 0.5, 0.25], ["O", "8g", 0.1494, 0.2806, 0.3713]], "relaxed_in": "r²SCAN", "starting_structure": "a calculated one from the Alexandria database"}, "ground_state": {"method": "r²SCAN", "program": "our DFT code", "energy_above_hull_meV_per_atom": 55, "magnetic_order": "none"}, "notes_on_the_results": {"notes": ["The supercell has 56 atoms, and its images lie 10.5 Å apart. In that cell, at one mean-value k-point, away from Γ, VASP relaxed two starting distortions with PBEsol, in which none bound the electron, and then the likeliest that hadn't stayed localised with r²SCAN. In r²SCAN, at that k-point, the undistorted cell's lowest empty orbital is 50% on O, 35% on Ag and 10% on As, counting only what lies within spheres about the atoms, which would miss much of it if it is s-like.", "No self-trapped electron was found. Held on and around one As (one with 4 O neighbours), it costs 0.6 eV more than a free one in PBEsol. From the likeliest other starting structure it spread too far to count as localised in both functionals, even when the forces that it exerts on the atoms were artificially increased. So the trapping energy is given as 0. A large polaron, wider than the cell, isn't ruled out."]}, "run_times": {"this_property": ["Our DFT code, r²SCAN single point (7 atoms, 72 k-points): 6 s on 4 vCPUs (AMD EPYC).", "Our DFT code, r²SCAN DFPT Γ-point phonons, permittivity and Born charges with their ground state (7 atoms, 5×5×5 k-mesh, further k-points of its own for the field's response): 15 s on 16 vCPUs (AMD EPYC).", "pydefect, finite-size charge corrections: 2 s on 4 vCPUs (AMD EPYC)."]}}